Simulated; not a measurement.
{"formula": "KTlOs2O8", "space_group": "C2/m", "property": "relaxed structure and formation energy", "method": {"name": "r²SCAN", "program": "our DFT code", "known_error": "On oxides and halides in our tests, it missed measured formation enthalpies by 0.07 eV per atom and volumes by 1% on average. Its competing phases and elements may have used any of our builds. Put on one zero, their energies agreed within 0.13 meV per atom in nine of ten, but about one magnetic run in fifty ended in another state."}, "notes": ["The values with spin–orbit coupling rest on a further run, with no atom moved and the spins started along c. All the others leave it out. In our tests on six compounds, our DFT code and VASP differed by 0.01 eV per atom on average in the coupling's effect on the formation energy.", "The hull is built from a list of measured and predicted phases of these elements, in the same method. Most of those were relaxed by a learned potential and then loosely by DFT, which in a few left the potential's cell as it was.", "In our tests the cohesive energies of 22 transition metals missed by 0.4 eV per atom on average, and a compound carries its elements' errors in proportion.", "Without spin–orbit coupling, which lowers free atoms of Tl, Pb, Bi and Po, the cohesive energy is too high.", "A label such as O1 counts that element's sites, in the structure's order.", "The formation energy is relative to bcc K, hcp Tl, hcp Os and O₂ molecules.", "Our list of phases has no other structure of this formula, so none was compared.", "r²SCAN can choose the wrong magnetic order, or give one to a crystal that really has none."], "caution": "Some of these results are doubtful; see the notes after them.", "structure": {"cell": {"a": 10.564, "b": 6.218, "c": 8.141, "beta": 90.04}, "sites": [["K", "2a", 0, 0, 0], ["Tl", "2c", 0, 0, 0.5], ["Os", "4i", 0.3378, 0, 0.1784], ["O", "4i", 0.1823, 0, 0.2505], ["O", "4i", 0.3557, 0, 0.9666], ["O", "8j", 0.096, 0.2589, 0.754]], "relaxed_in": "r²SCAN", "before_relaxation": {"source": "a calculated one from the Alexandria database", "space_group": "P-3m1", "cell": {"a": 6.286, "c": 8.321}, "sites": [["K", "1a", 0, 0, 0], ["Tl", "1b", 0, 0, 0.5], ["Os", "2d", "1/3", "2/3", 0.185], ["O", "2d", "1/3", "2/3", 0.9736], ["O", "6i", 0.1793, 0.8207, 0.253]]}}, "values": {"formation_energy_eV_per_atom": -1.148, "energy_above_hull_meV_per_atom": 80, "cohesive_energy_eV_per_atom": 4.64, "band_gap_eV": 0.51, "gap_is_direct": true, "least_direct_gap_eV": 0.51, "density_g_per_cm3": 4.67, "volume_Å3_per_atom": 22.28, "magnetic_order": "antiferromagnetic", "kind_of_order_is_decided_in_this_method": true, "net_moment_μB_per_formula_unit": 0.0, "formation_energy_with_spin_orbit_eV_per_atom": -1.132, "band_gap_with_spin_orbit_eV": 0.47, "dimensions_of_bonding": 3, "is_polar": false, "nearest_neighbours_Å": {"Os–O": 1.73, "K–O": 2.76, "Tl–O": 2.8}, "neighbours": {"K": "10 O (4 at 2.76, 2 at 2.80 and 4 at 3.47 Å) [2 more O at 3.77 Å]", "Tl": "6 O (2 at 2.80 and 4 at 2.81 Å)", "Os": "4 O (1 at 1.73, 2 at 1.74 and 1 at 1.75 Å) [OsO₄ tetrahedron, angles 106 to 119°]", "O1": "1 Os at 1.75 Å, 1 Tl at 2.80 Å and 1 K at 2.80 Å", "O2": "1 Os at 1.73 Å and 2 K at 3.47 Å", "O3": "1 Os at 1.74 Å, 1 K at 2.76 Å and 1 Tl at 2.81 Å"}, "shortest_distances_of_other_pairs_Å": {"K–Os": 3.84}, "lowest_mixture_of_other_formulas": [{"formula": "KOsO4", "space_group": "I4_1/a", "share_of_atoms": 0.5, "formation_energy_eV_per_atom": -1.404, "structure_is_by_analogy": true}, {"formula": "Tl2OsO5", "space_group": "P6_3/m", "share_of_atoms": 0.267, "formation_energy_eV_per_atom": -1.019, "structure_is_by_analogy": true}, {"formula": "TlOs2O6", "space_group": "R-3m", "share_of_atoms": 0.15, "formation_energy_eV_per_atom": -1.128, "structure_is_by_analogy": true}, {"formula": "OsO4", "space_group": "C2/c", "share_of_atoms": 0.083, "formation_energy_eV_per_atom": -1.023, "structure_is_from": "the Materials Project"}], "energy_above_that_mixture_meV_per_atom": 80}, "notes_on_the_results": {"notes": ["DFT reaches this structure both by itself and after a learned potential has taken the relaxation's first steps. No distortion of lower symmetry was looked for, except any that an order of spins or orbitals brings, so the crystal may be unstable against one.", "The crystal's relaxation began in space group P-3m1 with 12 atoms in the primitive cell, and didn't keep that symmetry.", "Through its 6 O, Tl shares corners with 6 Os. Through its 4 O, Os shares corners with 3 Tl. That count leaves out K.", "Against the structure on which the magnetic orders were first compared, the lowest one's relaxation strains the crystal by up to 2.2% and shifts atoms by up to 0.24 Å.", "The band gap is direct, at the zone-boundary point k = (0.5, 0.5, −0.5). Here k is in the reciprocal axes of the conventional cell.", "Spin–orbit coupling changes the gap by at most a third, and on average narrows the direct gaps by under a third of the least one, so the bands are taken not to be inverted by it.", "Where a spin is spread over several atoms, as here, the gap in r²SCAN was typically about half of HSE06's in our tests."]}, "run_times": {"relaxation_and_ground_state": ["The learned potential PET-MAD, first guess at the structure, which DFT may not use (12 atoms): 10 s on 4 vCPUs (Intel Xeon).", "Our DFT code, r²SCAN single point, 6 runs (12 atoms): from 8 s (36 k-points, spin-polarised) to 32 s (144 k-points, spin-polarised, light settings) on 4 vCPUs (Intel Xeon), summing to 98 s.", "Our DFT code, r²SCAN single point, 15 runs (spin-polarised): from 10 s to 26 s (both of those: 24 atoms, 72 k-points, light settings) on 16 vCPUs, summing to 4.0 min.", "Our DFT code, r²SCAN relaxation, 21 runs (spin-polarised): from 5 s (12 atoms, 144 k-points, 2 steps) to 3.2 min (48 atoms, 36 k-points, 13 steps) on 16 vCPUs, summing to 18 min.", "Our DFT code, r²SCAN single point with band energies, 3 runs (12 atoms, 144 k-points, spin-polarised): from 26 s (bands at 15 k-points) to 60 s (bands at 156 k-points) on 16 vCPUs (Intel Xeon), summing to 1.9 min.", "Our DFT code, r²SCAN single point with band energies (12 atoms, 48 k-points, bands at 11 k-points, spin-polarised): 38 s on 4 vCPUs (Intel Xeon).", "Our DFT code, r²SCAN+SOC single point with band energies, 2 runs (12 atoms, 48 k-points): 21 s (bands at 11 k-points) and 29 s (with a search for the band edges over many further k-points) on 16 vCPUs (Intel Xeon).", "Together these used 6.9 vCPU-hours."]}}